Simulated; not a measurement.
{"formula": "ScRhGe", "space_group": "Ima2", "property": "Bader charges", "method": {"name": "r²SCAN, with Bader's analysis of the density", "program": "our DFT code", "known_error": "In our tests on over 100 crystals, our DFT code's and VASP's mean charges of an element differed by 0.01 e in the median, and by about 0.3 e at most, in perchlorates, where our DFT code's match a calculation with all the electrons."}, "notes": ["Sites are numbered by element in the order of the structure's list, and are given only where an element's atoms differ by 0.05 e or more.", "A Bader charge is not an oxidation state: in a salt it's usually smaller, and in an alloy it also counts how the atoms share the space.", "Our own script averages the atoms' charges, and gives any maximum of the density on a bond between two like atoms of a non-metal or metalloid to those atoms.", "Electrons between the atoms, as in an electride, count as an atom's unless the density has a maximum there."], "values": {"mean_charges_e": {"Sc": 1.6, "Rh": -0.87, "Ge": -0.72}, "charges_of_unlike_sites_e": {"Ge1": -0.12, "Ge2": -1.02}, "mean_basin_volumes_Å3": {"Sc": 10.6, "Rh": 19.7, "Ge": 18.7}}, "structure": {"cell": {"a": 7.622, "b": 11.549, "c": 6.686}, "sites": [["Sc", "4b", 0.25, 0.001, 0], ["Sc", "4b", 0.25, 0.2217, 0.353], ["Sc", "4b", 0.25, 0.699, 0.8817], ["Rh", "4a", 0, 0, 0.3365], ["Rh", "8c", 0.0229, 0.6218, 0.2021], ["Ge", "4b", 0.25, 0.0221, 0.5828], ["Ge", "8c", 0.0024, 0.6669, 0.5791]], "relaxed_in": "r²SCAN", "starting_structure": "a calculated one from the Open Quantum Materials Database"}, "ground_state": {"method": "r²SCAN", "program": "our DFT code", "energy_above_hull_meV_per_atom": 0, "magnetic_order": "none"}, "run_times": {"this_property": ["Our DFT code, r²SCAN single point with Bader charges (18 atoms, 300 k-points): 48 s on 16 vCPUs (Intel Xeon)."]}}